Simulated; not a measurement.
{"formula": "C21H16N2", "space_group": "P-1", "property": "electric field gradients and quadrupole couplings", "method": {"name": "r²SCAN+rVV10", "program": "dft", "known_error": "In our tests on 74 crystals, 83 quadrupole couplings of various elements lay typically 10% from the measured ones, and within 25% four times in five, though small ones can be far off."}, "notes": ["The gradients are for atoms at rest. Vzz is the tensor's principal value of largest size. A coupling is the size of eQVzz/h, for the isotope's tabulated quadrupole moment Q (Stone, IAEA, INDC(NDS)-0833, 2021). A site's number counts its element's sites in the structure's order.", "Our tests had no ²H, and no ¹⁴N in a molecule. Where water or a CH₃, NH₃ or NH₄ group turns, a measured coupling is an average, and can be far smaller.", "The remaining notes are on the crystal's structure and ground state.", "In a crystal of molecules, the gap in r²SCAN+rVV10 was typically 35 to 45% narrower than by G₀W₀ in our tests."], "caution": "Some of these results are doubtful; see the notes after them.", "structure": {"cell": {"a": 7.88, "b": 9.58, "c": 10.107, "alpha": 95.75, "beta": 105.06, "gamma": 91.81}, "sites": [["C", "2i", 0.0007, 0.1784, 0.1284], ["C", "2i", 0.0466, 0.6804, 0.1983], ["C", "2i", 0.0672, 0.729, 0.0779], ["C", "2i", 0.0664, 0.2028, 0.2819], ["C", "2i", 0.0877, 0.3368, 0.3541], ["C", "2i", 0.1095, 0.0866, 0.3539], ["C", "2i", 0.1544, 0.3542, 0.4966], ["C", "2i", 0.1756, 0.104, 0.4964], ["C", "2i", 0.1827, 0.7107, 0.3183], ["C", "2i", 0.1992, 0.2379, 0.568], ["C", "2i", 0.2078, 0.8421, 0.9333], ["C", "2i", 0.221, 0.8065, 0.0791], ["C", "2i", 0.2595, 0.9893, 0.9323], ["C", "2i", 0.3113, 0.746, 0.8575], ["C", "2i", 0.3322, 0.6076, 0.8871], ["C", "2i", 0.3372, 0.7857, 0.3187], ["C", "2i", 0.3576, 0.8337, 0.1976], ["C", "2i", 0.3861, 0.7943, 0.7585], ["C", "2i", 0.4284, 0.5198, 0.8201], ["C", "2i", 0.4843, 0.7071, 0.6929], ["C", "2i", 0.506, 0.5695, 0.7236], ["H", "2i", 0.0518, 0.0796, 0.0939], ["H", "2i", 0.0736, 0.3777, 0.8014], ["H", "2i", 0.0559, 0.4268, 0.2973], ["H", "2i", 0.0932, 0.9822, 0.2981], ["H", "2i", 0.1768, 0.2999, 0.0588], ["H", "2i", 0.1731, 0.4588, 0.5524], ["H", "2i", 0.167, 0.6766, 0.4139], ["H", "2i", 0.2083, 0.0125, 0.5509], ["H", "2i", 0.2522, 0.251, 0.679], ["H", "2i", 0.2758, 0.5691, 0.9645], ["H", "2i", 0.3709, 0.9017, 0.7346], ["H", "2i", 0.4414, 0.8083, 0.413], ["H", "2i", 0.445, 0.4127, 0.8449], ["H", "2i", 0.4168, 0.4987, 0.3267], ["H", "2i", 0.4773, 0.8911, 0.1957], ["H", "2i", 0.4531, 0.2527, 0.3803], ["N", "2i", 0.0466, 0.291, 0.0539], ["N", "2i", 0.2954, 0.107, 0.931]], "relaxed_in": "r²SCAN+rVV10", "starting_structure": "a measured one from the Crystallography Open Database"}, "values": {"sites": {"C1": {"Vzz_1e21_V_per_m2": 2.1, "asymmetry": 0.78}, "C2": {"Vzz_1e21_V_per_m2": 1.93, "asymmetry": 0.27}, "C3": {"Vzz_1e21_V_per_m2": -2.82, "asymmetry": 0.75}, "C4": {"Vzz_1e21_V_per_m2": 2.42, "asymmetry": 0.58}, "C5": {"Vzz_1e21_V_per_m2": 2.99, "asymmetry": 0.07}, "C6": {"Vzz_1e21_V_per_m2": 3.02, "asymmetry": 0.11}, "C7": {"Vzz_1e21_V_per_m2": 2.97, "asymmetry": 0.1}, "C8": {"Vzz_1e21_V_per_m2": 2.97, "asymmetry": 0.17}, "C9": {"Vzz_1e21_V_per_m2": 3.04, "asymmetry": 0.11}, "C10": {"Vzz_1e21_V_per_m2": 3.06, "asymmetry": 0.1}, "C11": {"Vzz_1e21_V_per_m2": 1.45, "asymmetry": 0.31}, "C12": {"Vzz_1e21_V_per_m2": -1.82, "asymmetry": 0.22}, "C13": {"Vzz_1e21_V_per_m2": -3.79, "asymmetry": 0.05}, "C14": {"Vzz_1e21_V_per_m2": -2.16, "asymmetry": 0.89}, "C15": {"Vzz_1e21_V_per_m2": 2.83, "asymmetry": 0.13}, "C16": {"Vzz_1e21_V_per_m2": 2.26, "asymmetry": 0.09}, "C17": {"Vzz_1e21_V_per_m2": 2.94, "asymmetry": 0.12}, "C18": {"Vzz_1e21_V_per_m2": 2.71, "asymmetry": 0.21}, "C19": {"Vzz_1e21_V_per_m2": 3.03, "asymmetry": 0.1}, "C20": {"Vzz_1e21_V_per_m2": 3.05, "asymmetry": 0.1}, "C21": {"Vzz_1e21_V_per_m2": 3.15, "asymmetry": 0.05}, "H1": {"Vzz_1e21_V_per_m2": 2.53, "asymmetry": 0.02, "isotope": "2H", "quadrupole_coupling_size_MHz": 0.175, "highest_NQR_line_MHz": 0.132}, "H2": {"Vzz_1e21_V_per_m2": 2.9, "asymmetry": 0.08, "isotope": "2H", "quadrupole_coupling_size_MHz": 0.2, "highest_NQR_line_MHz": 0.154}, "H3": {"Vzz_1e21_V_per_m2": 2.88, "asymmetry": 0.06, "isotope": "2H", "quadrupole_coupling_size_MHz": 0.199, "highest_NQR_line_MHz": 0.152}, "H4": {"Vzz_1e21_V_per_m2": 2.83, "asymmetry": 0.07, "isotope": "2H", "quadrupole_coupling_size_MHz": 0.195, "highest_NQR_line_MHz": 0.15}, "H5": {"Vzz_1e21_V_per_m2": 3.57, "asymmetry": 0.17, "isotope": "2H", "quadrupole_coupling_size_MHz": 0.247, "highest_NQR_line_MHz": 0.196}, "H6": {"Vzz_1e21_V_per_m2": 2.86, "asymmetry": 0.06, "isotope": "2H", "quadrupole_coupling_size_MHz": 0.197, "highest_NQR_line_MHz": 0.151}, "H7": {"Vzz_1e21_V_per_m2": 2.86, "asymmetry": 0.06, "isotope": "2H", "quadrupole_coupling_size_MHz": 0.198, "highest_NQR_line_MHz": 0.151}, "H8": {"Vzz_1e21_V_per_m2": 2.91, "asymmetry": 0.06, "isotope": "2H", "quadrupole_coupling_size_MHz": 0.201, "highest_NQR_line_MHz": 0.154}, "H9": {"Vzz_1e21_V_per_m2": 2.88, "asymmetry": 0.06, "isotope": "2H", "quadrupole_coupling_size_MHz": 0.199, "highest_NQR_line_MHz": 0.152}, "H10": {"Vzz_1e21_V_per_m2": 2.86, "asymmetry": 0.07, "isotope": "2H", "quadrupole_coupling_size_MHz": 0.197, "highest_NQR_line_MHz": 0.152}, "H11": {"Vzz_1e21_V_per_m2": 2.9, "asymmetry": 0.07, "isotope": "2H", "quadrupole_coupling_size_MHz": 0.2, "highest_NQR_line_MHz": 0.154}, "H12": {"Vzz_1e21_V_per_m2": 2.94, "asymmetry": 0.08, "isotope": "2H", "quadrupole_coupling_size_MHz": 0.203, "highest_NQR_line_MHz": 0.156}, "H13": {"Vzz_1e21_V_per_m2": 2.84, "asymmetry": 0.05, "isotope": "2H", "quadrupole_coupling_size_MHz": 0.196, "highest_NQR_line_MHz": 0.15}, "H14": {"Vzz_1e21_V_per_m2": 2.87, "asymmetry": 0.05, "isotope": "2H", "quadrupole_coupling_size_MHz": 0.198, "highest_NQR_line_MHz": 0.151}, "H15": {"Vzz_1e21_V_per_m2": 2.88, "asymmetry": 0.06, "isotope": "2H", "quadrupole_coupling_size_MHz": 0.199, "highest_NQR_line_MHz": 0.153}, "H16": {"Vzz_1e21_V_per_m2": 2.88, "asymmetry": 0.06, "isotope": "2H", "quadrupole_coupling_size_MHz": 0.199, "highest_NQR_line_MHz": 0.152}, "N1": {"Vzz_1e21_V_per_m2": -9.77, "asymmetry": 0.19, "Vzz_axis": "at 71° to the line to its nearest atom, an H", "isotope": "14N", "quadrupole_coupling_size_MHz": 4.83, "highest_NQR_line_MHz": 3.85}, "N2": {"Vzz_1e21_V_per_m2": -8.02, "asymmetry": 0.0, "Vzz_axis": "towards a neighbouring C", "isotope": "14N", "quadrupole_coupling_size_MHz": 3.96, "highest_NQR_line_MHz": 2.97}}}, "ground_state": {"method": "r²SCAN+rVV10", "program": "dft", "energy_above_hull_meV_per_atom": 196, "magnetic_order": "none"}, "notes_on_the_results": {"notes": ["By Löwdin's projections, N1's p orbital along the axis of Vzz holds 1.68 electrons, and the two across it 1.20 each on average; N2's p orbital along the axis of Vzz holds 1.49 electrons, and the two across it 1.11 each on average. These counts move charge from anions to cations, so they compare only between sites with like neighbours, and to about 0.03 electron. In our tests such counts followed large changes of a gradient, but not always those of about 10%.", "Where the asymmetry is near 1, Vzz's sign and axis say little.", "The remaining notes are on the crystal's structure and ground state.", "Its volume ends 5% smaller than in the measured structure from which it began. The calculation leaves out thermal and zero-point expansion."]}, "run_times": {"this_property": ["r²SCAN+rVV10 single point with electric field gradients (78 atoms, 60 k-points): 20 s on 16 vCPUs (AMD EPYC).", "r²SCAN+rVV10 single point (78 atoms, 60 k-points): 31 s on 16 vCPUs (AMD EPYC).", "Together these used 14 vCPU-minutes."]}}